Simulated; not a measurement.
{"step": "cyclo[CCHCHCHCHCH]* + O* → cyclo[CCCHCHCHCH]* + OH*", "face": "Mo(321)", "about": "Part of a network of reactions for the thermal atomic layer deposition of Mo on itself. The slab was cut from the crystal at rev-vdW-DF2's lattice (a = 3.149 Å), and is 8.2 Å thick, with its lowest 45% of atoms held. It has narrow (110) terraces, between close-packed steps. In rev-vdW-DF2's tests of this slab with Cl, CO and an adatom, a finer k-mesh than the energies' moved an energy of adsorption by up to 0.02 eV (0.9%), a wider cell (where the site was the same) by 0.010 eV (0.5%), and more held layers by 0.007 eV (0.4%), where the percentages are of those energies' mean size.", "method": "Plane-wave PAW DFT in our DFT code. rev-vdW-DF2 made the structures and vibrations, from starts that learned potentials proposed, and r²SCAN+rVV10, optB88-vdW and RPBE are single points on those structures. optB88-vdW is close kin to rev-vdW-DF2, so their agreement shows little, and RPBE has no dispersion, so it binds large fragments too weakly. A star marks what is adsorbed. Each fragment is alone in its cell on a clean face, where a film that grows is crowded and rough. Energies are electronic, with no zero-point energy unless they say so. The slab is Mo66, with its lowest 30 atoms held, in a cell of 1.11 nm² by 25 Å, with a dipole correction. Its k-mesh is 2×2 shifted for structures and 3×3 for energies, which are extrapolated from a Gaussian smearing of 0.2 eV. Each energy had a search for lower electronic states. rev-vdW-DF2's also tested for a magnet, and the other methods have spin only where it found one. Wavenumbers are with the slab held still, so by the reduced mass the stretch of a bond to one of its atoms is too low, by up to about half where that atom is much the lighter. Reactants and products are each at their lowest found, and apart, from runs that aren't among those timed here. Atoms count as bonded within 1.22 times the sum of their covalent radii plus 0.1 Å, and hollows of different stacking aren't told apart.", "search": "The learned potential PET-MAD began 18 scans and 40 guesses with the bonds half made, and refined the lowest, which it also tried at 24 other places. Another learned potential climbed from 32 copies of the lowest tops. DFT tried 2 of the lowest paths, and a lower one may exist. Moves between sites and conformers are taken to be faster than the step. One calculator jumped between all these structures, which is the likely cause of any warning on its trajectory's energy.", "known_errors": ["Against 15 barriers of small molecules on Ru, Rh, Ir and NiAl, derived from measurements (three are those of functionals that match molecular beams, one of them RPBE), the mean absolute error was 0.41 eV (46% of the mean size) in rev-vdW-DF2, 0.50 (55%) in r²SCAN+rVV10, 0.35 (39%) in optB88-vdW and 0.16 (18%) in RPBE. On average rev-vdW-DF2 put the 7 from the gas 0.56 eV (77%) too low, the 5 splittings on the surface 0.29 eV (31%) too low and the 3 recombinations 0.28 eV (22%) too high. In rev-vdW-DF2, 29 differences between them of over 0.2 eV (0.87 on average) were 58% off, and 86% had the right sign. So rev-vdW-DF2 missed our pass mark (0.2 eV and 25%, with differences under 50% off and 85% right in sign). RPBE met it. Trends between faces are barely tested. No measured case had a halogen, a precursor or a large ligand, or was on Mo or a silicide.", "A random 162 steps were searched again on PET-MAD alone, about three times as hard and from another seed. In rev-vdW-DF2 its top was over 0.1 eV lower (about 14% of a typical barrier) in 24, and that much higher in 11. Only 10 of the lower ones were converged saddles that lead to the products, and those were at most 0.5 eV lower.", "As a test of the program alone, VASP made r²SCAN+rVV10 single points on the same structures for 1099 steps of smaller fragments without spin. Its barriers differed from our DFT code's by a mean 0.004 eV (0.6% of their mean size), and by at most 0.03."], "outcome": "The top is a saddle that was converged on DFT's forces, with a negative curvature along its mode. DFT relaxations from its two sides gave the structures before and after it. Those could stop at 0.05 eV/Å, so either may be a shelf and no true minimum.", "top_above_the_reactants_eV": {"rev-vdW-DF2": 1.16, "r²SCAN+rVV10": 1.23, "optB88-vdW": 1.19, "RPBE": 1.21, "range": "0.07 eV, 6% of their mean size (0.07 eV without RPBE)"}, "reaction_energy_eV": {"rev-vdW-DF2": 0.19, "r²SCAN+rVV10": 0.19, "optB88-vdW": 0.19, "RPBE": 0.07, "range": "0.12 eV, 75% of their mean size (0.00 eV without RPBE)", "signs": "agree"}, "rates": {"about": "By transition-state theory, at kT/h over the highest in free energy of the top and the two sides, with no tunnelling, diffusion or count of equivalent paths. Where two fragments meet, a constant is per site, and is to be multiplied by both coverages. The adsorbate's atoms vibrate harmonically on a rigid slab, with imaginary modes and those under 50 cm⁻¹ raised to that, which understates the entropy of what is loosely bound.", "°C": [200, 300, 400], "forward": {"rev-vdW-DF2_zero_point_change_to_the_top_eV": -0.12, "rev-vdW-DF2_prefactor_over_the_top_at_300_°C_per_s": "1.2e+13", "log10_rate_constant_per_s": {"rev-vdW-DF2": [2.0, 4.0, 5.4], "r²SCAN+rVV10": [1.2, 3.3, 4.8], "optB88-vdW": [1.6, 3.7, 5.1], "RPBE": [1.4, 3.5, 5.0], "range": [0.8, 0.7, 0.6], "range_without_RPBE": [0.8, 0.7, 0.6]}}, "backward": {"rev-vdW-DF2_zero_point_change_to_the_top_eV": -0.13, "rev-vdW-DF2_prefactor_over_the_top_at_300_°C_per_s": "2.2e+12", "log10_rate_constant_per_s": {"rev-vdW-DF2": [3.4, 5.0, 6.1], "r²SCAN+rVV10": [2.6, 4.3, 5.5], "optB88-vdW": [3.0, 4.6, 5.8], "RPBE": [1.6, 3.5, 4.8], "range": [1.8, 1.5, 1.3], "range_without_RPBE": [0.8, 0.7, 0.6]}}}, "in_rev-vdW-DF2": {"apart": {"cyclo[CCHCHCHCHCH]*": "C to 3 Mo; C to 1 Mo (×3); C to 2 Mo (×2); H to 1 Mo", "O*": "O to 3 Mo", "cyclo[CCCHCHCHCH]*": "C to 3 Mo; C to 4 Mo; C to 1 Mo (×4)", "OH*": "O to 2 Mo"}, "along_the_path": {"before": {"eV_against_the_top_on_the_structures_mesh": -1.07, "parting_C10–H11_Å": 1.13, "forming_H11–O12_Å": 2.25, "bonded": "C to 3 Mo; C to 1 Mo (×3); C to 2 Mo (×2); H to 1 Mo; O to 3 Mo"}, "top": {"eV_against_the_top_on_the_structures_mesh": 0.0, "parting_C10–H11_Å": 1.59, "forming_H11–O12_Å": 1.27, "bonded": "C to 3 Mo; C to 1 Mo (×3); C to 2 Mo (×2); H to 1 Mo; O to 3 Mo"}, "after": {"eV_against_the_top_on_the_structures_mesh": -0.91, "parting_C10–H11_Å": 3.96, "forming_H11–O12_Å": 0.97, "bonded": "C to 4 Mo; C to 1 Mo (×3); C to 2 Mo; C to 3 Mo; O to 2 Mo"}}, "at_the_top": {"bonds_to_the_slab_Å": {"C1–Mo(s)": [2.12, 2.49, 2.55], "C2–Mo(s)": [2.4], "C4–Mo(s)": [2.28], "C6–Mo(s)": [2.43, 2.65], "C8–Mo(s)": [2.34], "C10–Mo(s)": [2.27, 2.3], "H11–Mo(s)": [1.98], "O12–Mo(s)": [2.13, 2.14, 2.23]}, "own_bonds_Å": {"C1–C2": 1.46, "C2–C4": 1.42, "C4–C6": 1.44, "C6–C8": 1.45, "C1–C10": 1.48, "C8–C10": 1.47}, "bader_charge_e": -2.27, "bader_charges_e": {"C1": -0.51, "C2": -0.16, "C4": -0.17, "C6": -0.2, "C8": -0.17, "C10": -0.48, "O12": -1.12}, "work_function_eV": {"clean": 4.45, "with_it": 4.11}, "d_band_centre_of_the_bonded_atoms_when_clean_eV": -0.18, "largest_move_of_a_slab_atom_Å": 0.14, "wavenumbers_cm-1": "1530i 112 164 216 238 258 304 311 331 364 440 458 554 580 604 682 720 790 822 865 909 954 967 1019 1089 1104 1187 1282 1301 1361 1384 1448 3007 3030 3042 3077", "structure_Å": "C1 0.00 0.00 0.52; C2 0.00 -1.18 1.38; H3 0.95 -1.70 1.56; C4 -1.14 -1.47 2.17; H5 -1.11 -2.26 2.93; C6 -2.27 -0.58 2.10; H7 -3.08 -0.77 2.80; C8 -2.14 0.76 1.55; H9 -2.74 1.56 1.99; C10 -0.98 1.09 0.72; H11 -0.20 2.40 1.19; O12 0.49 3.46 1.12; Mo(s) -1.59 0.46 -1.41; Mo(s) 0.40 -1.45 -1.46; Mo(s) 1.44 0.91 -0.73; Mo(s) -1.72 -2.24 0.11; Mo(s) -3.62 -0.31 0.10; Mo(s) -0.70 2.87 -0.66; Mo(s) 0.28 5.29 0.04; Mo(s) 2.30 3.24 0.02"}}, "run_times": ["a search for a fragment's poses with the learned potential PET-MAD (77 atoms): 728 s on 16 vCPUs (Intel Xeon).", "a search for a step's saddles with the learned potential PET-MAD (78 atoms): 1,951 s on 16 vCPUs (Intel Xeon).", "rev-vdW-DF2 search for a saddle and its ends in our DFT code, with the learned potential PET-MAD choosing the steps (78 atoms): 2,152 s on 16 vCPUs (Intel Xeon).", "rev-vdW-DF2 relaxation of a slab in our DFT code (66 atoms): 29 s on 16 vCPUs (AMD EPYC).", "rev-vdW-DF2 single point on a slab in our DFT code, with a search for lower electronic states, 3 runs (66 to 78 atoms): 16 to 796 s each on 16 vCPUs (AMD EPYC, Intel Xeon).", "r²SCAN+rVV10 single point on a slab in our DFT code, with a search for lower electronic states, 2 runs (66 to 78 atoms): 117 to 184 s each on 16 vCPUs (AMD EPYC).", "optB88-vdW single point on a slab in our DFT code, with a search for lower electronic states, 2 runs (66 to 78 atoms): 36 to 116 s each on 16 vCPUs (AMD EPYC, Intel Xeon).", "RPBE single point on a slab in our DFT code, with a search for lower electronic states, 2 runs (66 to 78 atoms): 34 to 147 s each on 16 vCPUs (AMD EPYC, Intel Xeon).", "searches for saddles and their ends with a learned potential, and not DFT (78 atoms): 23 s on one shared H100.", "rev-vdW-DF2 force constants of an adsorbate by finite differences in our DFT code, 2 runs (78 atoms): 698 to 812 s each on 16 vCPUs (Intel Xeon)."]}